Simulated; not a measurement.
{"material": "amorphous Ge₃₈Se₅₇S₅", "family": "selector and phase-change alloys", "design": {"base": "Se", "second": "Ge", "second_percent": 38, "third": "S", "third_percent": 5, "fourth": null, "fourth_percent": 0}, "nominal_atomic_percent": {"Ge": 38.0, "S": 5.0, "Se": 57.0}, "method": "One cell of this glass, which learned potentials quenched from the melt and DFT then relaxed. One cell's values scatter about the glass's. The melts were cooled under a load, which was chosen to bring six trial glasses near their measured densities. So fast a quench leaves more disorder than a real glass has, and the composition may really crystallise or unmix. VASP then calculated the cells in r²SCAN+rVV10 at one k-point, without spin. A cell counts as relaxed if no force is over 0.15 eV/Å. A learned potential proposes how the ions follow a strain or a field, and directions in which it slides are pinned. That can leave one cell's modulus a fifth too high. The moduli are Voigt's averages, an upper bound. Neighbours are counted within 0.4 Å of the sum of their covalent radii but not across four-membered rings, and their means are over the atoms. The mean bond length averages each kind of bond's median. The formation energy is from the elements' crystals and molecules, whose runs had their own cutoff and k-meshes, with no correction. The electrons' responses are plain r²SCAN's. The spectrum is of independent electrons on a finer mesh, with the empty bands raised by HSE06's shift. Tauc's line is fitted where α is 100,000 to 400,000 per cm. The index is at 1550 nm, from that spectrum alone. The index leaves out the defects' absorption, below the Tauc gap or under 0.25 eV in r²SCAN. A nearly gapless cell's index can be a fifth from the others'.", "check_against_measurements": {"summary": "Against measurements on chalcogenide films and glasses, this method's mean error, and its root-mean-square error in a change, were: density 3% low and 4% (32 cases, and 1 with no value); Young's modulus 14% low and 20% (32 cases); index 7% high and 11% (18 cases); dielectric constant κ 4% high and 24% (8 cases, and 2 with no value); Tauc gap 22% low and 29% (27 cases). Over amorphous materials of all sorts, they were 1% high and 2% for 50 bond lengths, and 1% high and 13% for 53 coordination numbers. Between like materials the Tauc gap did no better than predicting no change. There were too few cases to judge dielectric constant κ. No formation energy or thermal conductivity was compared.", "properties": {"density": {"bar": "met", "least_change_taken_as_resolved": "10%"}, "Young's modulus": {"bar": "missed, with an error in a change of 20%, against a bar of 13% and 44% for predicting no change", "least_change_taken_as_resolved": "22%"}, "refractive index": {"bar": "missed, with an error in a change of 11%, against a bar of 3.5% and 22% for predicting no change", "least_change_taken_as_resolved": "13%"}, "mean bond length": {"bar": "missed, with an error in a change of 2.7% among films, against a bar of 2% and 22% for predicting no change", "least_change_taken_as_resolved": "4%"}, "mean coordination number": {"bar": "missed, with an error in a change of 13% (15% among films), against a bar of 10% and 69% for predicting no change", "least_change_taken_as_resolved": "17%"}}, "failed": {"Tauc gap, between like materials": "an error in a change of 29%, against a bar of 9% and 24% for predicting no change"}}, "atoms_in_the_cell": {"Ge": 38, "S": 5, "Se": 57}, "density_g_per_cm3": 4.301, "youngs_modulus_gpa": 22.181, "mean_coordination": 2.78, "mean_bond_length_angstrom": 2.392, "formation_energy_ev_per_atom": -0.21, "bulk_modulus_gpa": 15.408, "shear_modulus_gpa": 8.802, "failures": [], "structure_from_the_learned_potential": {"cubic_cell_side_angstrom": 14.135, "positions_angstrom": {"Ge": [[5.317, 0.174, 1.117], [8.948, 5.035, 3.128], [13.069, 0.731, 1.234], [9.152, 1.092, 11.048], [3.847, 13.711, 11.082], [9.771, 12.63, 5.483], [10.653, 1.069, 7.682], [12.976, 10.763, 10.907], [10.494, 8.616, 12.299], [12.695, 14.051, 10.798], [3.861, 12.351, 6.895], [6.77, 7.853, 7.74], [9.724, 6.061, 0.516], [6.155, 0.498, 11.868], [11.131, 9.308, 5.443], [2.11, 10.706, 4.126], [8.455, 11.468, 11.191], [10.414, 2.787, 13.829], [0.545, 10.031, 6.942], [4.997, 11.254, 13.124], [11.8, 5.905, 5.59], [5.679, 6.237, 1.697], [2.129, 1.696, 13.921], [6.884, 10.779, 6.635], [0.864, 5.3, 10.213], [4.551, 9.481, 2.085], [5.41, 0.796, 5.262], [12.84, 11.928, 3.56], [9.258, 6.047, 5.442], [2.745, 5.478, 13.552], [14.022, 7.816, 12.663], [1.982, 12.816, 9.395], [3.752, 5.999, 8.247], [4.725, 3.758, 6.37], [12.901, 3.123, 7.829], [12.058, 3.824, 2.688], [4.725, 2.933, 2.564], [6.994, 8.096, 12.957]], "S": [[2.804, 5.263, 11.334], [5.935, 12.514, 7.694], [10.747, 2.538, 11.621], [0.018, 1.08, 13.455], [8.966, 0.352, 6.436]], "Se": [[1.477, 7.32, 0.243], [11.257, 9.289, 10.16], [7.851, 11.621, 4.601], [2.992, 12.416, 12.92], [2.199, 10.429, 1.836], [4.518, 9.05, 13.71], [8.353, 13.672, 12.684], [12.46, 6.102, 3.28], [10.359, 13.744, 9.576], [12.121, 9.72, 3.301], [13.821, 12.629, 1.546], [11.135, 13.532, 3.819], [9.463, 6.543, 12.086], [6.793, 2.692, 6.171], [5.585, 8.922, 5.957], [12.205, 8.642, 13.957], [2.55, 0.079, 7.419], [6.531, 1.104, 2.974], [3.458, 2.481, 4.768], [3.746, 7.139, 2.602], [8.046, 5.854, 7.516], [2.774, 10.703, 8.269], [10.533, 3.365, 8.192], [8.829, 10.073, 13.293], [2.897, 1.77, 11.69], [7.164, 1.976, 10.203], [4.134, 11.885, 4.589], [5.262, 7.344, 9.521], [1.837, 3.829, 0.827], [10.115, 2.958, 3.673], [10.74, 0.661, 0.716], [13.504, 12.235, 9.099], [0.836, 9.579, 11.388], [12.141, 4.281, 0.315], [5.159, 5.44, 13.628], [12.445, 7.9, 6.794], [1.483, 6.743, 8.444], [0.272, 3.032, 9.657], [13.629, 4.444, 6.052], [13.118, 6.003, 11.41], [12.894, 0.871, 7.004], [2.991, 0.388, 1.652], [6.263, 12.17, 0.831], [7.52, 7.676, 1.265], [3.955, 3.658, 8.612], [6.428, 4.744, 3.41], [13.723, 2.136, 3.053], [8.419, 3.923, 0.131], [9.1, 8.345, 4.771], [12.11, 12.283, 12.459], [8.212, 9.679, 8.278], [4.258, 6.041, 5.933], [6.016, 11.119, 11.015], [5.861, 1.924, 13.795], [11.053, 11.228, 6.876], [1.784, 8.707, 5.272], [0.473, 12.182, 5.203]]}}, "structure_relaxed_by_dft": {"cubic_cell_side_angstrom": 14.204, "positions_angstrom": {"Ge": [[5.362, 0.165, 1.163], [8.952, 5.079, 3.064], [13.182, 0.737, 1.254], [9.256, 1.075, 11.151], [3.92, 13.721, 11.075], [9.809, 12.698, 5.539], [10.651, 1.089, 7.727], [13.02, 10.832, 10.909], [10.578, 8.66, 12.354], [12.78, 14.135, 10.763], [3.836, 12.409, 7.007], [6.764, 7.903, 7.745], [9.8, 6.072, 0.521], [6.207, 0.493, 11.958], [11.102, 9.351, 5.46], [2.134, 10.743, 4.182], [8.563, 11.536, 11.287], [10.541, 2.782, 13.908], [0.505, 10.07, 6.978], [5.085, 11.339, 13.218], [11.789, 5.912, 5.563], [5.698, 6.194, 1.618], [2.179, 1.705, 13.955], [6.898, 10.845, 6.668], [0.853, 5.323, 10.237], [4.591, 9.484, 2.127], [5.408, 0.812, 5.377], [12.873, 12.035, 3.627], [9.224, 6.03, 5.436], [2.762, 5.501, 13.554], [14.111, 7.865, 12.65], [1.875, 12.826, 9.547], [3.737, 6.081, 8.247], [4.723, 3.801, 6.396], [12.908, 3.172, 7.916], [12.147, 3.847, 2.674], [4.626, 2.893, 2.598], [7.092, 8.136, 12.964]], "S": [[2.802, 5.224, 11.339], [5.937, 12.552, 7.781], [10.899, 2.488, 11.701], [0.077, 1.03, 13.529], [8.953, 0.329, 6.51]], "Se": [[1.525, 7.379, 0.137], [11.298, 9.343, 10.202], [7.893, 11.689, 4.633], [3.074, 12.492, 13.002], [2.253, 10.479, 1.887], [4.657, 9.115, 13.803], [8.423, 13.735, 12.788], [12.648, 6.083, 3.3], [10.426, 13.799, 9.621], [12.017, 9.882, 3.309], [13.911, 12.702, 1.619], [11.248, 13.702, 3.986], [9.546, 6.58, 12.147], [6.799, 2.756, 6.202], [5.587, 8.997, 5.964], [12.321, 8.708, 13.979], [2.534, 0.064, 7.591], [6.491, 1.121, 3.048], [3.419, 2.464, 4.877], [3.765, 7.123, 2.533], [8.054, 5.915, 7.57], [2.732, 10.744, 8.332], [10.518, 3.381, 8.264], [8.912, 10.102, 13.377], [2.949, 1.737, 11.725], [7.287, 1.997, 10.327], [4.111, 12.003, 4.681], [5.216, 7.459, 9.513], [1.833, 3.856, 0.755], [10.166, 3.017, 3.64], [10.86, 0.644, 0.711], [13.495, 12.285, 9.059], [0.827, 9.654, 11.373], [12.284, 4.263, 0.292], [5.168, 5.46, 13.599], [12.458, 7.922, 6.74], [1.46, 6.794, 8.476], [0.227, 3.051, 9.73], [13.649, 4.527, 6.176], [13.172, 6.049, 11.42], [12.906, 0.916, 7.078], [3.031, 0.455, 1.684], [6.332, 12.236, 0.882], [7.605, 7.583, 1.197], [3.995, 3.748, 8.656], [6.462, 4.714, 3.346], [13.792, 2.137, 3.089], [8.526, 3.924, 0.086], [9.142, 8.318, 4.688], [12.236, 12.38, 12.478], [8.222, 9.712, 8.296], [4.236, 6.081, 5.922], [6.109, 11.193, 11.103], [5.924, 1.91, 13.914], [11.045, 11.246, 6.931], [1.776, 8.74, 5.322], [0.473, 12.196, 5.269]]}}, "run_times": ["melt and quench on a learned NEP in LAMMPS, and an anneal on PET-MAD-S 1.6, 6 runs (100 atoms): 1,084 to 1,241 s each on 4 vCPUs (AMD EPYC).", "r²SCAN+rVV10 relaxation in VASP, 6 runs (100 atoms): 695 to 1,880 s each on 16 vCPUs (AMD EPYC, Intel Xeon).", "r²SCAN response to a field in VASP, 4 runs (100 atoms): 1,166 to 2,635 s each on 16 vCPUs (AMD EPYC, Intel Xeon).", "r²SCAN+rVV10 force constants in VASP, 4 runs (100 atoms): 455 to 734 s each on 16 vCPUs (AMD EPYC, Intel Xeon).", "r²SCAN+rVV10 elastic constants in VASP, 6 runs (100 atoms): 869 to 1,603 s each on 16 vCPUs (AMD EPYC, Intel Xeon).", "HSE06 levels in VASP, 4 runs (100 atoms): 156 to 237 s each on 16 vCPUs (AMD EPYC, Intel Xeon).", "r²SCAN optical spectrum in VASP, 4 runs (100 atoms): 372 to 556 s each on 16 vCPUs (AMD EPYC, Intel Xeon)."]}